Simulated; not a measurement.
{"formula": "Hf3TiRu4", "space_group": "Pmmm", "property": "orbital make-up of the electronic states", "method": {"name": "r²SCAN, with Löwdin's projections of the states", "program": "our DFT code", "known_error": "In our tests on 61 crystals, our DFT code and VASP agreed within 0.05 eV on a centre and 1 point on a share nine times in ten, but another choice of orbitals often changes a share by 10 to 60% of itself, and typically moves a centre by 0.1 eV, or by 0.3 for an early metal's d and 0.7 for a metal's p."}, "notes": ["Our DFT code projects the states on free atoms' orbitals, made orthogonal by Löwdin's method, and our own script averages over energy, so counts and shares are approximate.", "A shell's centre is the mean energy of the middle 80% of its filled states, over all its element's atoms, and its marks are the means around their 10% and 90% points. Its count includes its share of the bonds, so a formally empty shell has one too.", "Energies are from the Fermi level, and states are counted down to −12 eV, or −17 for Hf 5d and Ti 3d. A shell may have gaps between its marks, so its centre is a mean and needn't be a level. Weight in a distant band can pull a mark far out, and the centre too.", "Densities of states are of both spins, and are converged to about 5%, except beside narrow peaks and in dips. Those at the Fermi level are averaged over about 0.1 eV, so beside a steep edge they take in its tail.", "The rest of the states lies in shells that aren't named, such as most elements' outer s, or in no orbital, as between the atoms. Most metals' empty p shells aren't projected on, so their neighbours' counts and shares take in part of that weight.", "These states are calculated without spin–orbit coupling, which would split Hf 5d."], "values": {"filled_shells": {"Hf 5d": {"electrons_per_atom": 2.9, "centre_eV": -3.14, "lower_mark_eV": -4.8, "upper_mark_eV": -1.2}, "Ti 3d": {"electrons_per_atom": 2.7, "centre_eV": -2.62, "lower_mark_eV": -4.4, "upper_mark_eV": -1.0}, "Ru 4d": {"electrons_per_atom": 7.4, "centre_eV": -2.93, "lower_mark_eV": -4.5, "upper_mark_eV": -1.6}}, "states_at_the_fermi_level_per_eV_per_atom": 0.2, "mean_states_per_eV_per_atom_in_ranges_from_the_fermi_level": {"−1.5 to 0 eV": 0.44, "−0.3 to 0 eV": 0.2, "0 to 0.3 eV": 0.2, "0 to 1.5 eV": 0.99}, "shares_at_the_fermi_level_percent": {"Hf 5d": 31, "Ru 4d": 28, "Ti 3d": 20, "the rest": 21}, "states_at_the_fermi_level_per_eV_per_atom_of_its_element": {"Hf 5d": 0.16, "Ti 3d": 0.32, "Ru 4d": 0.11}}, "structure": {"cell": {"a": 3.198, "b": 4.517, "c": 9.014}, "sites": [["Hf", "1a", 0, 0, 0], ["Hf", "2r", 0, 0.5, 0.255], ["Ti", "1c", 0, 0, 0.5], ["Ru", "1f", 0.5, 0.5, 0], ["Ru", "1h", 0.5, 0.5, 0.5], ["Ru", "2s", 0.5, 0, 0.2573]], "relaxed_in": "r²SCAN", "starting_structure": "a calculated one from the Alexandria database"}, "ground_state": {"method": "r²SCAN", "program": "our DFT code", "energy_above_hull_meV_per_atom": 25, "magnetic_order": "none"}, "notes_on_the_results": {"notes": ["Within 1.5 eV of the Fermi level the density of states, per eV and atom and averaged over about 0.1 eV, is highest (1.67) at +1.05 eV. Within 1.5 eV of the Fermi level it is lowest (0.20) at the Fermi level."]}, "run_times": {"this_property": ["Our DFT code, r²SCAN single point with density of states (8 atoms, 352 k-points, 2,520-point k-mesh for the density of states): 34 s on 16 vCPUs (AMD EPYC)."]}}